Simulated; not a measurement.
{"formula": "LaSc3Co", "space_group": "Pm-3m", "property": "electric field gradients and quadrupole couplings", "method": {"name": "r²SCAN", "program": "dft", "known_error": "In our tests on 74 crystals, 83 quadrupole couplings of various elements lay typically 10% from the measured ones, and within 25% four times in five, though small ones can be far off."}, "notes": ["The gradients are for atoms at rest. Vzz is the tensor's principal value of largest size. A coupling is the size of eQVzz/h, for the isotope's tabulated quadrupole moment Q (Stone, IAEA, INDC(NDS)-0833, 2021).", "The remaining notes are on the crystal's structure and ground state.", "r²SCAN puts the magnetic metals Cr, Fe and Co too low in energy beside many of their compounds, so one that has been made can seem unstable, most of all where that element is among its competing phases."], "structure": {"cell": {"a": 4.975}, "sites": [["La", "1a", 0, 0, 0], ["Sc", "3c", 0, 0.5, 0.5], ["Co", "1b", 0.5, 0.5, 0.5]], "relaxed_in": "r²SCAN", "starting_structure": "a calculated one from the Alexandria database"}, "values": {"sites": {"La": {"Vzz_1e21_V_per_m2": 0.0}, "Sc": {"Vzz_1e21_V_per_m2": -6.23, "asymmetry": 0.0, "Vzz_axis": "along ⟨100⟩ (towards a neighbouring Co)", "isotope": "45Sc", "quadrupole_coupling_size_MHz": 33.2, "highest_NQR_line_MHz": 7.11}, "Co": {"Vzz_1e21_V_per_m2": 0.0}}}, "ground_state": {"method": "r²SCAN", "program": "dft", "energy_above_hull_meV_per_atom": 53, "magnetic_order": "none"}, "notes_on_the_results": {"notes": ["Among the atoms of Sc, Vzz lies along 3 different directions."]}, "run_times": {"this_property": ["r²SCAN single point with electric field gradients, 2 runs (5 atoms): 16 s (1,458 k-points) and 25 s (3,456 k-points) on 4 vCPUs (AMD EPYC)."]}}